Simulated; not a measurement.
{"formula": "Mg3Sn2O7", "space_group": "Cmc2_1", "property": "elastic stiffness", "method": {"name": "r²SCAN, from the stresses under small strains with the atoms relaxed, at 0 K", "program": "dft", "known_error": "In our tests of r²SCAN on semiconductors and insulators without moments, the bulk modulus was typically 6% from the measured one (167 crystals), and the shear modulus 4%, mostly too high (57)."}, "notes": ["The values leave out spin–orbit coupling.", "The remaining notes are on the crystal's structure and ground state.", "The gap in r²SCAN is typically 20 to 30% too narrow, by our tests."], "caution": "Some of these results are doubtful; see the notes after them.", "values": {"bulk_modulus_GPa": null, "shear_modulus_GPa": null, "young_modulus_GPa": null, "poisson_ratio": null, "elastically_stable": null, "elastic_constants_GPa": null, "density_g_per_cm3": 5.3}, "structure": {"cell": {"a": 18.393, "b": 5.312, "c": 5.421}, "sites": [["Mg", "4a", 0, 0.2394, 0], ["Mg", "8b", 0.2002, 0.2651, 0.0958], ["Sn", "8b", 0.1054, 0.2523, 0.5374], ["O", "4a", 0, 0.1225, 0.625], ["O", "8b", 0.077, 0.411, 0.2026], ["O", "8b", 0.1371, 0.0691, 0.8491], ["O", "8b", 0.2075, 0.3806, 0.4626]], "relaxed_in": "r²SCAN", "starting_structure": "a calculated one from the Alexandria database"}, "ground_state": {"method": "r²SCAN", "program": "dft", "energy_above_hull_meV_per_atom": 70, "magnetic_order": "none"}, "notes_on_the_results": {"notes": ["A strain of about 1% moves atoms by up to 0.47 Å, and that cell ends about 10 meV per atom below the relaxed crystal. So the crystal is unstable, or only a small barrier keeps it from a lower structure, and there are no reliable elastic constants. Atoms of the site O2, counting that element's sites in the structure's order, move furthest, one of them roughly along [012], under the strain ε₂ = −1%, ε₅ = +1.5% (x along a and y in the plane of a and b).", "A linear fit to the stresses all the same gives, in GPa, C₁₁ = 254, C₁₂ = 99.2, C₁₃ = 120, C₂₂ = 276, C₂₃ = 91.7, C₃₃ = 323, C₄₄ = 71.8, C₅₅ = 110, C₆₆ = 92.0 (atoms relaxed under strains of about 1%, x along a and y in the plane of a and b). Hill's mean of those gives a bulk modulus of 163 GPa and a shear modulus of 89.6 GPa. These numbers may be far off, and don't count as results.", "That fit includes the lower structure's stress, so its numbers aren't this crystal's."]}, "run_times": {"this_property": ["r²SCAN relaxation in a fixed cell for the elastic constants, 3 runs (24 atoms, 72 k-points): from 23 s (4 steps) to 62 s (5 steps) on 16 vCPUs, summing to 2.0 min.", "r²SCAN relaxation in a fixed cell for the elastic constants, 3 runs (24 atoms, 72 k-points): from 62 s (5 steps) to 2.1 min (4 steps) on 4 vCPUs, summing to 4.5 min.", "Together these used 50 vCPU-minutes."]}}